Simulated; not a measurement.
{"material": "amorphous Al₀.₇Sm₀.₃O₁.₅ on SiGe", "family": "amorphous insulators on silicon, germanium and other cubic channels", "design": {"channel": "SiGe", "host": "Al", "guest": "Sm", "share": 0.3, "nitrogen": 0}, "what": "one cell of amorphous Al₀.₇Sm₀.₃O₁.₅", "formula": "Al32Sm14O69", "method": "Quenched from the melt with the learned potential PET-MAD, which also gave the vibrations, and relaxed with its cell in r²SCAN (our DFT code). The gap with vibrations is from one snapshot, so its difference from the gap at rest is noisy. A gap is at Γ. It passes over one filled level for every 20 anions, and up to as many empty ones that are spread over fewer than ten atoms. Our DFT code is version 0.2.0, and VASP is version 6.6.1, in our patched build r10. PET-MAD gives forces in two ways, as the gradient of its energy and by a quicker direct prediction, which needn't agree with it. This cell was quenched with the gradient, and the glasses in the method's own check against measurements with the direct forces. The optical permittivity is from r²SCAN in VASP.", "check_against_measurements": {"summary": "This method failed its check, against internal photoemission from one group on 12 channels and photoemission from seven groups on silicon. Between channels, a change in the insulator's conduction edge over the channel's valence edge was 0.68 eV off (root mean square), where 0.5 was allowed and predicting no change gives 0.70. A change of insulator was 0.69 eV off for electrons, against 0.64, and 0.87 for holes, against 0.92. Without silica, both were about twice as far off as predicting no change. Against internal photoemission, the conduction edges of insulators other than silica lay 0.5 eV too low on silicon, on average, and 0.5 eV too high on germanium. Barriers for holes were 0.7 eV too high on average, and Al₂O₃'s and HfO₂'s on silicon 0.9 to 2.3 eV too high. Nine of the alloy channels weren't compared, SiGe among them. The channel's gap, which the barrier for electrons subtracts, is unchecked, as are the density, the permittivity and the bonds.", "properties": {}}, "known_limit": "Where our DFT code holds a lanthanide's 4f shell in the core, it uses pslibrary's PAW files with an added f projector. That projector was set by agreement with VASP, so a repeat in VASP isn't wholly independent.", "caveats": ["The learned potential treated Sm as Y. DFT has Sm with its 4f shell in the core, so the edges leave out any 4f levels.", "By our own rule, a cell is partly crystallised if its cations' strongest Bragg peak is over half a perfect crystal's. Glassy ones have 0.15 to 0.4 of it, and some lie between.", "The hybrid's gaps of these glasses can miss those of real films by about 2 eV either way. Silica's is 9.9 eV against a measured 8.9 (Afanas'ev and Stesmans, 2000)."], "quench_ps": 14.4, "partly_crystallised": false, "density_g_cm3": 4.538, "optical_permittivity_zz": 3.071, "gap_ev": {"r2scan": 4.324, "hse06": 5.37, "dielectric_dependent_pbe0": 6.84, "dielectric_dependent_pbe0_with_vibrations": 6.62}, "cations": {"Al": {"anions_around": 4.219, "median_bond_angstrom": 1.779}, "Sm": {"anions_around": 6.786, "median_bond_angstrom": 2.391}}, "largest_force_left_ev_angstrom": 0.06, "structure_from_learned_potential": {"lattice_angstrom": [[11.339, 0.0, 0.0], [0.0, 11.339, 0.0], [0.0, 0.0, 11.339]], "sites_fractional": [["O", 0.3806, 0.9322, 0.5932], ["Al", 0.396, 0.7754, 0.5642], ["O", 0.91, 0.9298, 0.2358], ["O", 0.7647, 0.2301, 0.6015], ["Al", 0.9466, 0.2175, 0.0195], ["O", 0.9921, 0.8281, 0.4454], ["Sm", 0.0569, 0.9813, 0.1162], ["Sm", 0.9186, 0.602, 0.7113], ["Al", 0.4284, 0.6527, 0.7799], ["O", 0.2964, 0.4756, 0.5692], ["O", 0.331, 0.5226, 0.7879], ["Al", 0.608, 0.7444, 0.3474], ["O", 0.4032, 0.2416, 0.1608], ["Sm", 0.4681, 0.2003, 0.3496], ["O", 0.8105, 0.2872, 0.0237], ["Sm", 0.5145, 0.6276, 0.0648], ["Al", 0.6954, 0.977, 0.7505], ["Al", 0.3973, 0.3587, 0.5507], ["O", 0.4927, 0.8104, 0.4304], ["Sm", 0.1636, 0.9183, 0.4612], ["O", 0.2602, 0.7424, 0.49], ["O", 0.5629, 0.1947, 0.5267], ["O", 0.3472, 0.7707, 0.1094], ["O", 0.0434, 0.7294, 0.8069], ["O", 0.7661, 0.6534, 0.56], ["Sm", 0.7855, 0.1135, 0.2649], ["O", 0.1292, 0.6098, 0.6278], ["O", 0.1964, 0.8903, 0.2571], ["Al", 0.2217, 0.5853, 0.4805], ["O", 0.8515, 0.9965, 0.7444], ["O", 0.0882, 0.5107, 0.4215], ["Al", 0.0227, 0.2869, 0.2631], ["O", 0.8057, 0.4777, 0.8126], ["O", 0.1769, 0.2801, 0.2557], ["O", 0.9595, 0.2803, 0.4044], ["O", 0.92, 0.433, 0.6135], ["O", 0.2181, 0.5021, 0.0406], ["Al", 0.2003, 0.7653, 0.164], ["Sm", 0.3585, 0.1275, 0.9319], ["O", 0.9761, 0.5818, 0.9883], ["O", 0.8264, 0.0336, 0.443], ["Al", 0.4628, 0.5108, 0.3342], ["Al", 0.0541, 0.3222, 0.7946], ["O", 0.5729, 0.1669, 0.9776], ["Al", 0.6828, 0.2864, 0.4778], ["Al", 0.2867, 0.9523, 0.722], ["Sm", 0.97, 0.6574, 0.3395], ["O", 0.5739, 0.7628, 0.1957], ["O", 0.6663, 0.879, 0.6353], ["O", 0.7495, 0.8025, 0.3552], ["O", 0.3222, 0.5656, 0.357], ["Al", 0.8097, 0.3488, 0.7084], ["O", 0.0519, 0.3145, 0.9538], ["O", 0.4735, 0.3852, 0.418], ["Al", 0.159, 0.7456, 0.7032], ["Al", 0.2223, 0.1841, 0.6153], ["O", 0.7014, 0.6265, 0.0137], ["O", 0.6077, 0.4018, 0.0381], ["O", 0.8977, 0.8395, 0.9793], ["O", 0.2177, 0.1003, 0.0678], ["Al", 0.6667, 0.7269, 0.6515], ["Al", 0.961, 0.4228, 0.4643], ["O", 0.4011, 0.3295, 0.9362], ["Al", 0.09, 0.4744, 0.9684], ["Al", 0.7207, 0.5402, 0.4663], ["O", 0.3271, 0.2275, 0.5121], ["O", 0.084, 0.4772, 0.8085], ["O", 0.742, 0.698, 0.7822], ["O", 0.3232, 0.0755, 0.3027], ["Sm", 0.2032, 0.4791, 0.223], ["O", 0.1269, 0.6546, 0.2347], ["Sm", 0.7677, 0.8094, 0.1328], ["O", 0.5994, 0.5888, 0.37], ["Al", 0.4429, 0.4178, 0.8175], ["Al", 0.6954, 0.5773, 0.8648], ["O", 0.8505, 0.5064, 0.3891], ["Sm", 0.8375, 0.495, 0.1012], ["O", 0.1718, 0.3154, 0.6924], ["O", 0.9529, 0.0717, 0.967], ["O", 0.1115, 0.0975, 0.5464], ["Al", 0.3859, 0.8495, 0.9767], ["O", 0.6764, 0.4219, 0.5495], ["Al", 0.6117, 0.0255, 0.018], ["Al", 0.596, 0.2258, 0.6824], ["O", 0.6793, 0.2939, 0.7982], ["Al", 0.672, 0.2856, 0.9542], ["O", 0.4686, 0.9659, 0.0465], ["Al", 0.8648, 0.9672, 0.8976], ["O", 0.512, 0.6911, 0.6451], ["O", 0.5838, 0.0764, 0.719], ["O", 0.8594, 0.6574, 0.1909], ["O", 0.4701, 0.3312, 0.6907], ["Al", 0.464, 0.3568, 0.0791], ["O", 0.315, 0.7474, 0.7198], ["O", 0.1173, 0.8087, 0.0409], ["Al", 0.8679, 0.8973, 0.3847], ["O", 0.4627, 0.735, 0.9103], ["O", 0.9977, 0.4197, 0.185], ["O", 0.1529, 0.8941, 0.6616], ["O", 0.7055, 0.0033, 0.1344], ["Sm", 0.9239, 0.1146, 0.598], ["O", 0.441, 0.4815, 0.1786], ["O", 0.2815, 0.1096, 0.7406], ["Al", 0.2045, 0.4812, 0.6995], ["O", 0.9654, 0.1722, 0.1734], ["O", 0.9301, 0.2484, 0.7523], ["Al", 0.2662, 0.1712, 0.1956], ["O", 0.5442, 0.5378, 0.8401], ["O", 0.3166, 0.9374, 0.8746], ["O", 0.7015, 0.9593, 0.9061], ["Sm", 0.5551, 0.9933, 0.5273], ["O", 0.5543, 0.0275, 0.338], ["Sm", 0.4201, 0.916, 0.2485], ["Al", 0.0107, 0.7328, 0.9581], ["O", 0.68, 0.2574, 0.3279]]}, "structure_after_r2scan": {"lattice_angstrom": [[11.129, -0.221, 0.249], [-0.221, 11.709, -0.141], [0.249, -0.141, 11.446]], "sites_fractional": [["O", 0.3909, 0.9296, 0.6006], ["Al", 0.3991, 0.7757, 0.5707], ["O", 0.9051, 0.9351, 0.242], ["O", 0.7596, 0.2498, 0.6016], ["Al", 0.9495, 0.2162, 0.02], ["O", 0.9842, 0.8426, 0.4478], ["Sm", 0.0504, 0.9791, 0.1058], ["Sm", 0.9227, 0.6007, 0.7095], ["Al", 0.4322, 0.6482, 0.7742], ["O", 0.2978, 0.4746, 0.5674], ["O", 0.3345, 0.5176, 0.7859], ["Al", 0.598, 0.7403, 0.3484], ["O", 0.4059, 0.2366, 0.1572], ["Sm", 0.4631, 0.2005, 0.3543], ["O", 0.8131, 0.2794, 0.0186], ["Sm", 0.4906, 0.6284, 0.0585], ["Al", 0.7006, 0.9771, 0.7467], ["Al", 0.4014, 0.3637, 0.5541], ["O", 0.4886, 0.8113, 0.4332], ["Sm", 0.17, 0.9227, 0.464], ["O", 0.2545, 0.7388, 0.505], ["O", 0.5634, 0.1955, 0.5275], ["O", 0.3439, 0.7704, 0.0951], ["O", 0.053, 0.7266, 0.806], ["O", 0.7754, 0.656, 0.5497], ["Sm", 0.7688, 0.1065, 0.2659], ["O", 0.132, 0.6016, 0.6318], ["O", 0.2057, 0.8793, 0.2592], ["Al", 0.2228, 0.5829, 0.4858], ["O", 0.8598, 0.0019, 0.7399], ["O", 0.0859, 0.5138, 0.4232], ["Al", 0.017, 0.2855, 0.2595], ["O", 0.8038, 0.4781, 0.8189], ["O", 0.1743, 0.2796, 0.2525], ["O", 0.9589, 0.2809, 0.4055], ["O", 0.9168, 0.4312, 0.6117], ["O", 0.223, 0.516, 0.0359], ["Al", 0.1961, 0.7622, 0.161], ["Sm", 0.366, 0.1283, 0.9342], ["O", 0.9763, 0.5857, 0.9915], ["O", 0.8047, 0.0311, 0.4516], ["Al", 0.4625, 0.5085, 0.3353], ["Al", 0.0547, 0.3242, 0.8022], ["O", 0.5788, 0.1579, 0.9751], ["Al", 0.6802, 0.2986, 0.4787], ["Al", 0.289, 0.96, 0.7224], ["Sm", 0.9629, 0.6617, 0.3508], ["O", 0.5623, 0.7554, 0.2002], ["O", 0.674, 0.8735, 0.6392], ["O", 0.7371, 0.8106, 0.3581], ["O", 0.3258, 0.5711, 0.3601], ["Al", 0.8109, 0.3524, 0.7169], ["O", 0.0566, 0.3196, 0.9577], ["O", 0.4703, 0.3877, 0.4146], ["Al", 0.1685, 0.743, 0.6938], ["Al", 0.2272, 0.1863, 0.6255], ["O", 0.6954, 0.6281, 0.0151], ["O", 0.6188, 0.3921, 0.0461], ["O", 0.9062, 0.8468, 0.972], ["O", 0.2171, 0.0982, 0.072], ["Al", 0.6755, 0.7261, 0.6493], ["Al", 0.9565, 0.4222, 0.4617], ["O", 0.4092, 0.3336, 0.9414], ["Al", 0.0914, 0.4826, 0.9688], ["Al", 0.7142, 0.5419, 0.466], ["O", 0.328, 0.2339, 0.5171], ["O", 0.0828, 0.4757, 0.8112], ["O", 0.7427, 0.6904, 0.7777], ["O", 0.31, 0.076, 0.3038], ["Sm", 0.2029, 0.4796, 0.2228], ["O", 0.1246, 0.6532, 0.235], ["Sm", 0.7624, 0.8023, 0.1311], ["O", 0.5985, 0.5904, 0.3703], ["Al", 0.4436, 0.417, 0.819], ["Al", 0.6952, 0.5781, 0.8679], ["O", 0.8446, 0.4964, 0.3886], ["Sm", 0.8246, 0.4882, 0.1099], ["O", 0.1766, 0.3148, 0.7002], ["O", 0.9561, 0.0752, 0.9601], ["O", 0.1173, 0.0976, 0.557], ["Al", 0.3857, 0.8486, 0.9635], ["O", 0.6575, 0.4307, 0.5468], ["Al", 0.6154, 0.021, 0.0109], ["Al", 0.5979, 0.2256, 0.6808], ["O", 0.673, 0.296, 0.8011], ["Al", 0.6751, 0.28, 0.9538], ["O", 0.4684, 0.9612, 0.0388], ["Al", 0.8707, 0.968, 0.8898], ["O", 0.5195, 0.686, 0.6389], ["O", 0.5988, 0.0782, 0.7128], ["O", 0.8505, 0.6553, 0.201], ["O", 0.4693, 0.3304, 0.692], ["Al", 0.4683, 0.3549, 0.0837], ["O", 0.3217, 0.7372, 0.718], ["O", 0.1152, 0.8035, 0.0436], ["Al", 0.8598, 0.9027, 0.3888], ["O", 0.4652, 0.7378, 0.8983], ["O", 0.9944, 0.4141, 0.186], ["O", 0.1592, 0.8902, 0.6669], ["O", 0.7045, 0.9939, 0.1237], ["Sm", 0.9224, 0.1279, 0.5931], ["O", 0.4377, 0.4746, 0.1818], ["O", 0.2858, 0.1112, 0.7423], ["Al", 0.2064, 0.4804, 0.7006], ["O", 0.9605, 0.1725, 0.1699], ["O", 0.9261, 0.2566, 0.7561], ["Al", 0.2632, 0.1701, 0.1986], ["O", 0.5424, 0.5383, 0.8456], ["O", 0.3192, 0.9375, 0.8695], ["O", 0.7043, 0.9552, 0.8981], ["Sm", 0.5782, 0.9908, 0.518], ["O", 0.5611, 0.0337, 0.3273], ["Sm", 0.4186, 0.9155, 0.2397], ["Al", 0.0124, 0.7325, 0.9542], ["O", 0.6834, 0.2654, 0.3302]]}, "run_times": ["r²SCAN and HSE06 on the channel's crystal in our DFT code (8 atoms): 40 s on 16 vCPUs (AMD EPYC).", "melt and quench of the insulator on the channel with PET-MAD, 10 runs (229 atoms): 768 to 1,662 s each on 16 vCPUs (AMD EPYC, Intel Xeon).", "r²SCAN relaxation of the stack in our DFT code, 10 runs (229 atoms): 138 to 386 s each on 16 vCPUs (AMD EPYC, Intel Xeon).", "melt, quench and vibrations of the glass with PET-MAD, on its energy's gradient, 6 runs (115 atoms): 4,129 to 4,262 s each on 4 vCPUs (AMD EPYC).", "r²SCAN relaxation of the glass in our DFT code, 6 runs (115 atoms): 127 to 180 s each on 16 vCPUs (AMD EPYC, Intel Xeon).", "levels of the glass in our DFT code, once with HSE06 and twice with dielectric-dependent PBE0, 6 runs (115 atoms): 174 to 303 s each on 16 vCPUs (AMD EPYC, Intel Xeon)."]}